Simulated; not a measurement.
{"formula": "Fe4Rh4Pd5", "space_group": "I4/m", "property": "orbital make-up of the electronic states", "method": {"name": "r²SCAN, with Löwdin's projections of the states", "program": "our DFT code", "known_error": "In our tests on 61 crystals, our DFT code and VASP agreed within 0.05 eV on a centre and 1 point on a share nine times in ten, but another choice of orbitals often changes a share by 10 to 60% of itself, and typically moves a centre by 0.1 eV, or by 0.3 for an early metal's d and 0.7 for a metal's p."}, "notes": ["Our DFT code projects the states on free atoms' orbitals, made orthogonal by Löwdin's method, and our own script averages over energy, so counts and shares are approximate.", "A shell's centre is the mean energy of the middle 80% of its filled states, over all its element's atoms, and its marks are the means around their 10% and 90% points. Its count includes its share of the bonds, so a formally empty shell has one too.", "Energies are from the Fermi level, and states are counted down to −12 eV. A shell may have gaps between its marks, so its centre is a mean and needn't be a level. Weight in a distant band can pull a mark far out, and the centre too.", "Densities of states are of both spins, and are converged to about 5%, except beside narrow peaks and in dips. Those at the Fermi level are averaged over about 0.1 eV, so beside a steep edge they take in its tail.", "The rest of the states lies in shells that aren't named, such as most elements' outer s, or in no orbital, as between the atoms. Most metals' empty p shells aren't projected on, so their neighbours' counts and shares take in part of that weight.", "The remaining notes are on the crystal's structure and ground state.", "r²SCAN puts the magnetic metals Cr, Fe and Co too low in energy beside many of their compounds, so one that has been made can seem unstable, most of all where that element is among its competing phases.", "r²SCAN can give a metal moments that are too large, or that the real one lacks, and can choose the wrong order."], "caution": "The crystal's structure or ground state is in some doubt; see the notes after the results.", "values": {"filled_shells": {"Fe 3d": {"electrons_per_atom": 6.4, "centre_eV": -3.64, "lower_mark_eV": -5.4, "upper_mark_eV": -1.1}, "Rh 4d": {"electrons_per_atom": 8.3, "centre_eV": -2.48, "lower_mark_eV": -4.9, "upper_mark_eV": -0.6}, "Pd 4d": {"electrons_per_atom": 9.3, "centre_eV": -3.28, "lower_mark_eV": -5.3, "upper_mark_eV": -1.2}}, "states_at_the_fermi_level_per_eV_per_atom": 0.67, "mean_states_per_eV_per_atom_in_ranges_from_the_fermi_level": {"−1.5 to 0 eV": 1.16, "−0.3 to 0 eV": 0.83, "0 to 0.3 eV": 0.64, "0 to 1.5 eV": 0.84}, "shares_at_the_fermi_level_percent": {"Rh 4d": 39, "Fe 3d": 25, "Pd 4d": 19, "the rest": 17}, "states_at_the_fermi_level_per_eV_per_atom_of_its_element": {"Fe 3d": 0.54, "Rh 4d": 0.86, "Pd 4d": 0.33}}, "structure": {"cell": {"a": 9.631, "c": 3.924}, "sites": [["Fe", "8h", 0.1403, 0.2346, 0], ["Rh", "8h", 0.0884, 0.6146, 0], ["Pd", "2a", 0, 0, 0], ["Pd", "8h", 0.309, 0.4426, 0]], "relaxed_in": "r²SCAN", "starting_structure": "a calculated one from the Alexandria database"}, "ground_state": {"method": "r²SCAN", "program": "our DFT code", "energy_above_hull_meV_per_atom": 75, "magnetic_order": "ferromagnetic"}, "notes_on_the_results": {"notes": ["Within 1.5 eV of the Fermi level the density of states, per eV and atom and averaged over about 0.1 eV, is highest (1.71) at the lower end of that range. Within 1.5 eV of the Fermi level it is lowest (0.52) at +0.40 eV.", "The remaining notes are on the crystal's structure and ground state.", "The ground state leaves out spin–orbit coupling, which is strong on Rh, and can change or remove the moments, and with them the order and any gap."]}, "run_times": {"this_property": ["Our DFT code, r²SCAN single point with density of states (13 atoms, 10×10×10 k-mesh, 18×18×18 k-mesh for the density of states, spin-polarised): 3.1 min on 16 vCPUs (AMD EPYC)."]}}